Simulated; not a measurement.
{"formula": "Ba2HfRuO6", "space_group": "Fm-3m", "property": "band gap", "method": {"name": "HSE06, without phonons or spin–orbit coupling", "program": "dft", "known_error": "In our one test on a magnet of a 4d or 5d metal HSE06's gap was about 2 eV wider than the measured one, and in 44 magnetic insulators of 3d metals it missed by 0.7 eV on average."}, "notes": ["The least direct gap is taken within one spin.", "HSE06's band edges were sought on its k-mesh, at points where the ground state's bands lie at or near their edges, and where its own levels pointed to a narrower gap. So a place that symmetry doesn't fix is usually taken from those bands, and is only rough.", "Coordinates of k are in the reciprocal axes of the conventional cell.", "The remaining notes are on the crystal's structure and ground state.", "Without a U, r²SCAN can turn an insulating oxide or halide with moments into a metal.", "The magnetic orders were compared without spin–orbit coupling, which is strong on Ru, and can change which is lowest.", "r²SCAN can give a metal moments that are too large, or that the real one lacks, and can choose the wrong order."], "caution": "Some of these results are doubtful; see the notes after them.", "structure": {"cell": {"a": 8.171}, "sites": [["Ba", "8c", 0.25, 0.25, 0.25], ["Hf", "4a", 0, 0, 0], ["Ru", "4b", 0.5, 0.5, 0.5], ["O", "24e", 0.2543, 0, 0]], "relaxed_in": "r²SCAN", "starting_structure": "a calculated one from the Alexandria database"}, "values": {"band_gap_eV": 0.96, "gap_type": "indirect", "valence_top_at": "near k = (0.6, 0.6, 0.2)", "conduction_bottom_at": "Γ", "least_direct_gap_eV": 1.72, "least_direct_gap_at": "near k = (0.4, 0.4, 0)"}, "ground_state": {"method": "r²SCAN", "program": "dft", "energy_above_hull_meV_per_atom": 10, "band_gap_eV": 0.0, "band_gap_with_spin_orbit_eV": 0.0, "magnetic_order": "ferromagnetic"}, "notes_on_the_results": {"notes": ["Both edges belong to the minority spin.", "HSE06's state is the lower of two that were found with the d or f orbitals filled differently, by 31 meV per atom.", "HSE06 can hold up moments and open a false gap in a compound of a 4d or 5d metal that is really a metal, as many ruthenates and molybdates are.", "The structure was relaxed as a metal's, since r²SCAN leaves it no gap.", "The remaining notes are on the crystal's structure and ground state.", "The Ru ions lie on a symmetry axis and, by a rough count from the net moment, may have their d level partly filled. Uniform strains that split it led to no clearly lower state, but no run started from a Jahn–Teller distortion that alternates from ion to ion. So r²SCAN could have missed a gap that needs such a distortion, or an order of the orbitals or charges."]}, "run_times": {"this_property": ["HSE06 single point with band energies (10 atoms, 5×5×5 k-mesh, bands at 6 k-points, spin-polarised): 2.6 min on 16 vCPUs (Intel Xeon).", "PBEsol+U single point, 3 runs (10 atoms, 16 k-points, spin-polarised): 7 to 8 s each on 4 vCPUs (Intel Xeon), summing to 23 s.", "PBEsol+U search for the lowest filling of the orbitals (10 atoms, 16 k-points, spin-polarised, light settings): 70 s on 4 vCPUs (Intel Xeon).", "PBEsol+U single point (10 atoms, 16 k-points, spin-polarised): 6 s on 4 vCPUs (Intel Xeon).", "HSE06 single point with band energies (10 atoms, 5×5×5 k-mesh, bands at 6 k-points, spin-polarised): 77 s on 16 vCPUs (Intel Xeon).", "Together these used 69 vCPU-minutes."]}}